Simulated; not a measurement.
{"formula": "Ba5Ta4O15", "space_group": "P-3m1", "property": "relaxed structure and ground state", "method": {"name": "BLYP", "program": "dft", "in_general": "The crystal is relaxed with density functional theory in a plane-wave PAW code, using BLYP, a GGA functional, with spin. DFT starts from a learned potential's guess (PET-MAD or PET-OMat) where that lies near the starting structure, and from the starting structure too where the guess goes far. A few collinear magnetic orders are tried wherever a moment survives, and the relaxation keeps the starting symmetry unless such an order lowers it. All this is at 0 K, for perfectly ordered crystals, without zero-point energy, spin–orbit coupling, a Hubbard U or long-range dispersion forces."}, "values": {"volume_Å3_per_atom": 15.26, "density_g_per_cm3": 7.48, "formation_energy_eV_per_atom": -3.155, "band_gap_eV": 3.17, "least_direct_gap_eV": 3.21, "magnetic_order": "none"}, "structure": {"cell": {"a": 5.907, "c": 12.118}, "sites": [["Ba", "1a", 0, 0, 0], ["Ba", "2d", "1/3", "2/3", 0.2112], ["Ba", "2d", "1/3", "2/3", 0.5655], ["Ta", "2c", 0, 0, 0.312], ["Ta", "2d", "1/3", "2/3", 0.8969], ["O", "3e", 0.5, 0, 0], ["O", "6i", 0.162, 0.838, 0.3841], ["O", "6i", 0.1696, 0.8304, 0.8106]], "relaxed_in": "BLYP", "starting_structure": "a measured one from the Crystallography Open Database", "before_relaxation": {"space_group": "P-3m1", "cell": {"a": 5.789, "c": 11.82}, "sites": [["Ba", "1a", 0, 0, 0], ["Ba", "2d", "1/3", "2/3", 0.2128], ["Ba", "2d", "1/3", "2/3", 0.5696], ["Ta", "2c", 0, 0, 0.3141], ["Ta", "2d", "1/3", "2/3", 0.8971], ["O", "3e", 0.5, 0, 0], ["O", "6i", 0.1641, 0.8359, 0.3841], ["O", "6i", 0.1679, 0.8321, 0.8078]]}}, "measured": ["Measured at 298 K: a = 5.789 Å and c = 11.820 Å (Hojamberdiev et al., Dalton Transactions, 2016; COD 7039792). The relaxed volume is 6.7% larger. In the measured cell, the relaxed fractional coordinates put every atom within 0.05 Å of its measured place."], "notes_on_the_results": {"notes": ["Relaxed Ba₅Ta₄O₁₅: space group P-3m1, 24 atoms in the primitive cell, 15.26 Å³ per atom, 7.48 g/cm³", "Neighbours: Ba1 and Ba2 have 12 O at 2.73 to 3.08 Å [BaO₁₂ cuboctahedron]. Ba3 has 12 O (3 at 2.81, 6 at 3.02 and 3 at 3.41 Å) [BaO₁₂ anticuboctahedron]. Ta1 has 6 O (3 at 1.87 and 3 at 2.28 Å) [TaO₆ octahedron, uneven bonds, angles 82 to 100°]. Ta2 has 6 O (3 at 1.97 and 3 at 2.11 Å) [TaO₆ octahedron, angles 88 to 95°]. O1 has 2 Ta at 2.11 Å (180° apart) and 4 Ba (2 at 2.95 and 2 at 3.08 Å). O2 has 1 Ta at 1.87 Å and 4 Ba (1 at 2.73, 1 at 2.81 and 2 at 3.02 Å). O3 has 2 Ta at 1.97 and 2.28 Å (171° apart) and 4 Ba (1 at 2.88, 2 at 2.97 and 1 at 3.41 Å). The shortest Ba–Ta distance is 3.62 Å and Ba–Ba 3.76 Å.", "Formation energy: −3.155 eV per atom, from bcc Ba (space group Im-3m), bcc Ta (space group Im-3m) and O₂ molecules.", "Magnetism: no moments survive from a start with parallel spins.", "Band gap (BLYP): 3.17 eV, indirect, from A to Γ. At their nearest, the two edges' k-points lie 0.26 Å⁻¹ apart. The least direct gap is 3.21 eV, at A."]}, "run_times": {"this_calculation": ["BLYP single point, 2 runs (24 atoms): 9 s (144 k-points) and 31 s (36 k-points, spin-polarised) on 4 vCPUs.", "BLYP relaxation (24 atoms, 36 k-points, 9 steps): 12 s on 4 vCPUs (AMD EPYC).", "BLYP single point with band energies (24 atoms, 36 k-points, bands at 47 k-points): 6 s on 16 vCPUs (AMD EPYC).", "BLYP single point with band energies (24 atoms, 36 k-points, bands at 9 k-points): 7 s on 4 vCPUs (AMD EPYC).", "Together these used 5.5 vCPU-minutes."]}}